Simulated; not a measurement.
{"formula": "Sr2MnHfS5", "space_group": "Cmc2_1", "property": "a calculation that gave no result", "of": {"calculation": "the electrons' response", "settings": {"functional": "hse06"}}, "method": {"name": "the electrons' response in HSE06, for the crystal as relaxed in r²SCAN", "program": "dft"}, "notes": ["The remaining notes are on the crystal's structure and ground state.", "r²SCAN can choose the wrong magnetic order, or give one to a crystal that really has none."], "caution": "The crystal's structure or ground state is in some doubt; see the notes after the results.", "structure": {"cell": {"a": 3.903, "b": 17.074, "c": 12.56}, "sites": [["Sr", "4a", 0, 0.1006, 0], ["Sr", "4a", 0, 0.1276, 0.3618], ["Mn", "4a", 0, 0.4412, 0.2281], ["Hf", "4a", 0, 0.2136, 0.6496], ["S", "4a", 0, 0.0641, 0.6208], ["S", "4a", 0, 0.2787, 0.0122], ["S", "4a", 0, 0.302, 0.286], ["S", "4a", 0, 0.3579, 0.6728], ["S", "4a", 0, 0.5009, 0.3945]], "relaxed_in": "r²SCAN", "starting_structure": "a calculated one from the Alexandria database"}, "ground_state": {"method": "r²SCAN", "program": "dft", "energy_above_hull_meV_per_atom": 24, "magnetic_order": "antiferromagnetic"}, "notes_on_the_results": {"notes": ["It was stopped before it finished.", "The remaining notes are on the crystal's structure and ground state.", "Without a U, the gap in r²SCAN of a compound with moments on an open d shell can be several times too narrow."]}, "run_times": {"this_calculation": ["HSE06 single point (36 atoms, 12 k-points, spin-polarised): 2.5 min on 16 vCPUs (AMD EPYC).", "HSE06 DFPT permittivity and Born charges with their ground state, unfinished (36 atoms, 12 k-points, spin-polarised): 10 h on 32 vCPUs (Intel Xeon).", "Together these used 321 vCPU-hours."]}}